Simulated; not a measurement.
{"material": "amorphous Si₆₂B₃₂Sr₆ oxide", "family": "silicate glasses and oxynitrides", "design": {"base": "Si", "second": "B", "second_percent": 32, "third": "Sr", "third_percent": 6, "fourth": null, "fourth_percent": 0, "nitrogen": 0}, "nominal_atomic_percent": {"B": 11.51, "O": 64.03, "Si": 22.3, "Sr": 2.16}, "method": "One cell of this glass, which learned potentials quenched from the melt and DFT then relaxed. One cell's values scatter about the glass's. Springs kept the hot anions from pairing. So fast a quench leaves more disorder than a real glass has, and the composition may really crystallise or unmix. VASP then calculated the cells in r²SCAN+rVV10 at one k-point, without spin. A cell counts as relaxed if no force is over 0.15 eV/Å. A learned potential proposes how the ions follow a strain or a field, and directions in which it slides are pinned. That can leave one cell's modulus a fifth too high. The moduli are Voigt's averages, an upper bound. Neighbours are counted within 1.32 times the cation's usual distance to its three nearest anions, and their means are over the cations. The mean bond length averages each kind of bond's median. The formation energy is from the elements' crystals and molecules, whose runs had their own cutoff and k-meshes, with no correction. The electrons' responses are plain r²SCAN's. The spectrum is of independent electrons on a finer mesh, with the empty bands raised by HSE06's shift. Tauc's line is fitted where α is 30,000 to 200,000 per cm, and no gap is given where it ends well below the cells' lowest transitions. The index is at 633 nm, from ε∞ in a finite field, with that spectrum's dispersion.", "check_against_measurements": {"summary": "Against measurements on dense films and bulk glasses of oxides and oxynitrides, this method's mean error, and its root-mean-square error in a change, were: density 1% low and 5% (45 cases); Young's modulus 18% low and 21% (29 cases); index 1% high and 3% (34 cases); dielectric constant κ 3% low and 37% (76 cases); Tauc gap 13% low and 23% (31 cases, and 1 with no value). Over amorphous materials of all sorts, they were 1% high and 2% for 50 bond lengths, and 1% high and 13% for 53 coordination numbers. No formation energy or thermal conductivity was compared.", "properties": {"density": {"bar": "met", "least_change_taken_as_resolved": "12%"}, "Young's modulus": {"bar": "missed, with an error in a change of 21% (23% among films), against a bar of 11% and 64% for predicting no change", "least_change_taken_as_resolved": "26%"}, "refractive index": {"bar": "missed, with an error in a change of 4.1% among films, against a bar of 3.5% and 19% for predicting no change", "least_change_taken_as_resolved": "7%"}, "dielectric constant κ": {"bar": "missed, with an error in a change of 37% (45% among films), against a bar of 15% and 90% for predicting no change", "least_change_taken_as_resolved": "57%"}, "Tauc gap": {"bar": "missed, with an error in a change of 23%, against a bar of 9% and 39% for predicting no change", "least_change_taken_as_resolved": "26%"}, "mean bond length": {"bar": "missed, with an error in a change of 2.7% among films, against a bar of 2% and 22% for predicting no change", "least_change_taken_as_resolved": "4%"}, "mean coordination number": {"bar": "missed, with an error in a change of 13% (15% among films), against a bar of 10% and 69% for predicting no change", "least_change_taken_as_resolved": "17%"}}}, "atoms_in_the_cell": {"B": 12, "O": 66, "Si": 23, "Sr": 2}, "density_g_per_cm3": 2.263, "youngs_modulus_gpa": 39.471, "mean_coordination": 3.757, "mean_bond_length_angstrom": 1.638, "formation_energy_ev_per_atom": -2.84, "static_dielectric_constant": 4.41, "refractive_index": 1.479, "tauc_gap_ev": 7.448, "bulk_modulus_gpa": 24.393, "shear_modulus_gpa": 16.041, "electronic_dielectric_constant": 2.164, "hse06_gap_between_levels_at_gamma_ev": 6.185, "failures": [], "structure_from_the_learned_potential": {"cubic_cell_side_angstrom": 11.437, "positions_angstrom": {"B": [[2.461, 8.065, 8.975], [9.237, 5.351, 10.794], [3.513, 7.936, 6.892], [2.31, 10.34, 8.055], [3.531, 11.334, 6.273], [10.591, 0.708, 1.992], [10.886, 7.376, 2.966], [6.893, 7.655, 11.306], [7.82, 0.109, 7.674], [6.059, 6.616, 3.693], [5.333, 5.524, 5.936], [0.568, 8.753, 7.567]], "O": [[9.741, 6.829, 2.463], [2.525, 7.504, 10.247], [0.198, 6.604, 3.811], [10.366, 4.196, 3.915], [8.832, 7.385, 7.86], [4.654, 10.321, 3.728], [10.981, 1.654, 2.906], [5.224, 7.222, 2.8], [6.25, 5.151, 6.896], [2.557, 1.56, 0.541], [9.376, 10.56, 4.448], [9.422, 0.956, 1.309], [6.701, 0.133, 8.319], [3.193, 7.188, 1.249], [5.66, 6.39, 4.961], [4.818, 0.183, 0.538], [3.525, 7.436, 8.088], [8.861, 2.111, 4.393], [3.439, 8.539, 5.824], [11.371, 2.216, 5.345], [3.402, 0.907, 2.824], [11.237, 8.656, 2.722], [2.681, 11.365, 5.193], [7.314, 3.278, 8.511], [5.557, 7.8, 0.153], [0.995, 3.765, 0.661], [10.195, 0.332, 10.237], [8.822, 8.095, 5.289], [0.933, 4.688, 5.421], [6.854, 9.712, 5.09], [3.371, 3.954, 11.107], [4.877, 11.234, 6.139], [6.874, 2.89, 5.905], [5.881, 3.434, 10.707], [8.234, 2.194, 10.753], [8.048, 10.939, 10.769], [1.166, 7.841, 8.315], [5.156, 5.336, 0.992], [0.771, 6.456, 0.55], [7.334, 7.936, 10.025], [10.199, 6.031, 5.965], [0.576, 5.001, 9.787], [11.358, 11.059, 1.703], [8.028, 4.821, 10.495], [7.787, 7.251, 0.811], [2.502, 2.808, 6.206], [2.622, 4.471, 8.173], [7.336, 6.299, 3.297], [1.573, 2.603, 9.79], [4.816, 3.047, 7.56], [4.063, 4.989, 5.97], [1.359, 9.029, 0.691], [8.962, 10.775, 8.107], [8.038, 8.829, 2.909], [10.124, 4.736, 0.18], [8.242, 0.769, 6.51], [6.562, 0.75, 4.388], [4.738, 2.715, 1.519], [10.903, 8.557, 6.764], [2.014, 10.077, 3.027], [3.023, 11.393, 7.562], [2.826, 9.532, 9.004], [1.046, 10.073, 7.512], [0.325, 3.35, 7.636], [9.74, 9.017, 9.798], [9.628, 6.516, 10.214]], "Si": [[7.604, 1.607, 5.269], [6.337, 3.56, 7.264], [10.353, 2.584, 4.066], [8.862, 7.688, 9.442], [11.091, 5.409, 4.748], [7.364, 3.396, 10.125], [9.256, 10.54, 9.68], [5.739, 10.833, 4.81], [4.812, 3.874, 0.4], [1.267, 3.887, 8.851], [3.981, 1.246, 1.337], [3.174, 10.996, 3.661], [8.21, 7.319, 2.379], [0.273, 5.038, 11.396], [1.947, 7.565, 0.285], [4.761, 6.881, 1.295], [9.682, 7.482, 6.48], [0.939, 3.244, 6.135], [0.789, 9.732, 2.039], [3.522, 3.834, 6.986], [2.126, 2.918, 11.285], [8.951, 0.846, 11.224], [8.323, 9.398, 4.424]], "Sr": [[10.685, 11.257, 6.163], [5.348, 10.515, 10.016]]}}, "structure_relaxed_by_dft": {"cubic_cell_side_angstrom": 11.377, "positions_angstrom": {"B": [[2.48, 7.924, 8.919], [9.155, 5.345, 10.783], [3.532, 7.892, 6.87], [2.309, 10.242, 8.056], [3.511, 11.261, 6.261], [10.522, 0.69, 1.945], [10.859, 7.338, 2.933], [6.859, 7.632, 11.23], [7.792, 0.157, 7.599], [6.026, 6.623, 3.687], [5.272, 5.493, 5.899], [0.577, 8.668, 7.529]], "O": [[9.703, 6.794, 2.447], [2.506, 7.345, 10.184], [0.24, 6.573, 3.782], [10.372, 4.171, 3.831], [8.801, 7.33, 7.81], [4.616, 10.232, 3.715], [10.953, 1.611, 2.865], [5.244, 7.269, 2.767], [6.212, 5.133, 6.841], [2.572, 1.537, 0.596], [9.353, 10.535, 4.385], [9.332, 0.957, 1.303], [6.681, 0.244, 8.254], [3.175, 7.18, 1.267], [5.542, 6.379, 4.922], [4.837, 0.19, 0.581], [3.557, 7.313, 8.03], [8.803, 2.138, 4.298], [3.405, 8.594, 5.87], [11.293, 2.191, 5.309], [3.448, 0.951, 2.887], [11.204, 8.618, 2.682], [2.639, 11.277, 5.192], [7.3, 3.286, 8.45], [5.522, 7.802, 0.124], [0.924, 3.678, 0.71], [10.112, 0.383, 10.16], [8.793, 8.063, 5.234], [0.945, 4.645, 5.417], [6.838, 9.671, 5.07], [3.293, 3.967, 11.122], [4.861, 11.207, 6.099], [6.815, 2.871, 5.844], [5.785, 3.455, 10.601], [8.127, 2.2, 10.711], [7.984, 10.87, 10.694], [1.192, 7.725, 8.228], [5.143, 5.348, 0.992], [0.766, 6.383, 0.6], [7.321, 7.927, 9.958], [10.135, 5.972, 5.9], [0.509, 4.918, 9.783], [11.27, 10.987, 1.602], [7.946, 4.831, 10.457], [7.731, 7.19, 0.801], [2.479, 2.739, 6.21], [2.578, 4.425, 8.164], [7.307, 6.277, 3.321], [1.564, 2.544, 9.776], [4.795, 3.023, 7.554], [4.008, 4.942, 5.958], [1.352, 8.972, 0.617], [8.9, 10.706, 8.031], [7.996, 8.797, 2.867], [10.012, 4.725, 0.258], [8.239, 0.787, 6.427], [6.532, 0.742, 4.311], [4.75, 2.735, 1.526], [10.863, 8.49, 6.709], [2.004, 10.081, 2.943], [3.035, 11.297, 7.569], [2.848, 9.404, 8.971], [1.031, 10.002, 7.537], [0.29, 3.29, 7.619], [9.737, 8.989, 9.723], [9.588, 6.493, 10.189]], "Si": [[7.57, 1.612, 5.189], [6.307, 3.542, 7.212], [10.313, 2.563, 3.999], [8.846, 7.658, 9.387], [11.067, 5.37, 4.703], [7.287, 3.413, 10.063], [9.209, 10.501, 9.606], [5.713, 10.776, 4.771], [4.769, 3.893, 0.403], [1.227, 3.827, 8.841], [4.007, 1.26, 1.383], [3.153, 10.948, 3.654], [8.171, 7.277, 2.363], [0.227, 4.974, 0.021], [1.931, 7.486, 0.278], [4.745, 6.895, 1.286], [9.636, 7.425, 6.421], [0.922, 3.197, 6.121], [0.787, 9.689, 1.96], [3.488, 3.787, 6.982], [2.09, 2.876, 11.281], [8.857, 0.855, 11.159], [8.297, 9.37, 4.375]], "Sr": [[10.67, 11.175, 6.122], [5.277, 10.579, 9.905]]}}, "run_times": ["melt and quench on the learned potential PET-MAD-S 1.6 (with VASP's single points, to correct its pressure), 6 runs (103 to 105 atoms): 6,170 to 10,568 s each on 4 vCPUs (AMD EPYC).", "r²SCAN+rVV10 relaxation in VASP, 6 runs (103 to 105 atoms): 474 to 2,387 s each on 16 vCPUs (AMD EPYC, Intel Xeon).", "r²SCAN response to a field in VASP, 4 runs (103 atoms): 1,513 to 2,210 s each on 16 vCPUs (AMD EPYC).", "r²SCAN response to a field in VASP (again, by damped steps, as the Born charges had missed their sum rule), 2 runs (103 atoms): 937 to 1,773 s each on 16 vCPUs (AMD EPYC, Intel Xeon).", "r²SCAN+rVV10 force constants in VASP, 4 runs (103 atoms): 693 to 1,012 s each on 16 vCPUs (AMD EPYC).", "r²SCAN+rVV10 elastic constants in VASP, 6 runs (103 to 105 atoms): 956 to 1,735 s each on 16 vCPUs (AMD EPYC, Intel Xeon).", "HSE06 levels in VASP, 4 runs (103 atoms): 143 to 251 s each on 16 vCPUs (AMD EPYC, Intel Xeon).", "r²SCAN optical spectrum in VASP, 4 runs (103 atoms): 597 to 1,198 s each on 16 vCPUs (AMD EPYC, Intel Xeon)."]}